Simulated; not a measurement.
{"formula": "ZrTi5Rh6", "space_group": "Cmmm", "property": "relaxed structure and formation energy", "method": {"name": "r²SCAN", "program": "dft", "known_error": "On alloys and other crystals with few anions or none in our tests, it missed measured formation enthalpies by 0.05 eV per atom and volumes by 1.5% on average. Its competing phases and elements may have used any of our builds. Put on one zero, their energies agreed within 0.13 meV per atom in nine of ten, but about one magnetic run in fifty ended in another state."}, "notes": ["A learned potential took the relaxation's first steps, and DFT finished it. No distortion of lower symmetry was looked for, except any that an order of spins or orbitals brings, so the crystal may be unstable against one.", "The hull is built from a list of measured and predicted phases of these elements, in the same method. Most of those were relaxed by a learned potential and then loosely by DFT, which in a few left the potential's cell as it was.", "In our tests the cohesive energies of 22 transition metals missed by 0.4 eV per atom on average, and a compound carries its elements' errors in proportion.", "The states at the Fermi level are averaged over about 0.1 eV.", "A label such as Ti1 counts that element's sites, in the structure's order.", "The formation energy is relative to ω-Zr (lower in r²SCAN than its usual form), ω-Ti (lower in r²SCAN than its usual form) and fcc Rh.", "Our list of phases has no other structure of this formula, so none was compared.", "r²SCAN can give a metal moments that are too large, or that the real one lacks, and can choose the wrong order."], "structure": {"cell": {"a": 4.216, "b": 12.6, "c": 6.913}, "sites": [["Zr", "2a", 0, 0, 0], ["Ti", "2d", 0, 0, 0.5], ["Ti", "4i", 0, 0.3225, 0], ["Ti", "4j", 0, 0.3339, 0.5], ["Rh", "4l", 0, 0.5, 0.2702], ["Rh", "8n", 0, 0.168, 0.2751]], "relaxed_in": "r²SCAN", "before_relaxation": {"source": "a calculated one from the Alexandria database", "space_group": "Cmmm", "cell": {"a": 4.208, "b": 12.664, "c": 6.991}, "sites": [["Zr", "2a", 0, 0, 0], ["Ti", "2d", 0, 0, 0.5], ["Ti", "4i", 0, 0.3246, 0], ["Ti", "4j", 0, 0.3335, 0.5], ["Rh", "4l", 0, 0.5, 0.27], ["Rh", "8n", 0, 0.1684, 0.2708]]}}, "values": {"formation_energy_eV_per_atom": -0.803, "energy_above_hull_meV_per_atom": 31, "cohesive_energy_eV_per_atom": 5.95, "band_gap_eV": 0.0, "states_at_fermi_level_per_eV_per_atom": 0.78, "unenhanced_sommerfeld_coefficient_mJ_per_K2_per_mol_of_atoms": 1.83, "density_g_per_cm3": 8.57, "volume_Å3_per_atom": 15.3, "magnetic_order": "ferromagnetic", "kind_of_order_is_decided_in_this_method": true, "net_moment_μB_per_formula_unit": 2.0, "dimensions_of_bonding": 3, "is_polar": false, "nearest_neighbours_Å": {"Ti–Rh": 2.61, "Zr–Rh": 2.82}, "neighbours": {"Zr": "8 Rh (4 at 2.82 and 4 at 2.85 Å) and 6 Ti (4 at 3.07 and 2 at 3.46 Å)", "Ti1": "8 Rh (4 at 2.63 and 4 at 2.64 Å), 4 Ti at 2.97 Å and 2 Zr at 3.46 Å", "Ti2": "8 Rh (2 at 2.72, 4 at 2.84 and 2 at 2.91 Å), 4 Ti (2 at 2.79 and 2 at 3.46 Å) and 2 Zr at 3.07 Å", "Ti3": "8 Rh (2 at 2.61, 4 at 2.62 and 2 at 2.63 Å) and 6 Ti (2 at 2.97, 2 at 2.99 and 2 at 3.46 Å)", "Rh1": "6 Ti (2 at 2.63, 2 at 2.64 and 2 at 2.91 Å), 2 Zr at 2.82 Å and 4 Rh at 2.99 Å", "Rh2": "7 Ti at 2.61 to 2.84 Å, 1 Zr at 2.85 Å and 5 Rh (2 at 2.95, 2 at 2.99 and 1 at 3.11 Å)"}, "lowest_mixture_of_other_formulas": [{"formula": "TiRh", "space_group": "Cmcm", "share_of_atoms": 0.667, "formation_energy_eV_per_atom": -0.814, "structure_is_by_analogy": true}, {"formula": "ZrTiRh2", "space_group": "Cmcm", "share_of_atoms": 0.333, "formation_energy_eV_per_atom": -0.874, "structure_is_by_analogy": true}], "energy_above_that_mixture_meV_per_atom": 31}, "run_times": {"relaxation_and_ground_state": ["The learned potential PET-MAD, first guess at the structure, which DFT may not use (12 atoms): 19 s on 4 vCPUs (AMD EPYC).", "r²SCAN single point, 4 runs (12 atoms): from 10 s (192 k-points, light settings) to 50 s (192 k-points, spin-polarised, light settings) on 4 vCPUs (AMD EPYC), summing to 96 s.", "r²SCAN single point, 14 runs (spin-polarised): from 9 s (12 atoms, 240 k-points, light settings) to 87 s (48 atoms, 60 k-points, light settings) on 16 vCPUs (AMD EPYC), summing to 6.6 min.", "r²SCAN relaxation, 2 runs (spin-polarised, 5 steps): 25 s (12 atoms, 216 k-points) and 43 s (24 atoms, 108 k-points) on 16 vCPUs (AMD EPYC).", "r²SCAN single point (24 atoms, 96 k-points, spin-polarised, light settings): 40 s on 16 vCPUs (AMD EPYC).", "r²SCAN single point with band energies (12 atoms, 480 k-points, bands at 208 k-points, spin-polarised): 36 s on 16 vCPUs (AMD EPYC).", "Together these used 2.5 vCPU-hours."]}}